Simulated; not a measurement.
{"step": "Ni(dmap)2* → Ni(CH3N(CH3)CHCH(CH3)O)(dmap)* + H*", "covered_by": "I*, 6 in the cell, or 3.9 a nm²", "abbreviations": {"dmap": "1-dimethylamino-2-propoxide, C5H12NO"}, "face": "NiSi(111)", "about": "Part of a network of reactions for the thermal atomic layer deposition of NiSi on itself. The slab was cut from the crystal at rev-vdW-DF2's lattice (a = 5.156, b = 3.364, c = 5.600 Å), and is 8.2 Å thick, with its lowest 57% of atoms held and Ni and Si outermost. In rev-vdW-DF2 it had the lowest surface energy, by only 1 to 3%, of 39 endings of 9 low-index faces that aren't polar, each in its smallest cell, at chemical potentials midway between those of the film's equilibria with its two neighbouring solids. In rev-vdW-DF2's tests of this slab with Cl, CO and an adatom, a finer k-mesh than the energies' moved an energy of adsorption by up to 0.01 eV (0.8%), a wider cell (where the site was the same) by 0.009 eV (0.7%), and more held layers by 0.03 eV (2.3%), where the percentages are of those energies' mean size.", "method": "Plane-wave PAW DFT in our DFT code. rev-vdW-DF2 made the structures and vibrations, from starts that learned potentials proposed, and r²SCAN+rVV10, optB88-vdW and RPBE are single points on those structures. optB88-vdW is close kin to rev-vdW-DF2, so their agreement shows little. RPBE has no dispersion, so it binds large fragments too weakly, to the slab and to each other. A star marks what is adsorbed. Energies are electronic, with no zero-point energy unless they say so. PET-MAD ran with D3 dispersion. The slab is Ni56Si64, with its lowest 68 atoms held, in a cell of 1.54 nm² by 27.5 Å, with a dipole correction. Its k-mesh is 2×2 shifted for structures and 3×3 shifted for energies, which are extrapolated from a Gaussian smearing of 0.2 eV. Each energy had a search for lower electronic states. rev-vdW-DF2's also tested for a magnet, and the other methods have spin only where it found one. In a bond or a structure the slab's atoms are marked (s) and the layer's (l), and z is from the slab's highest atom under the layer alone. Atoms count as bonded within 1.22 times the sum of their covalent radii plus 0.1 Å, and hollows of different stacking aren't told apart. Wavenumbers are with the slab held still, so by the reduced mass the stretch of a bond to one of its atoms is too low, by up to about half where that atom is much the lighter. The layer is held still too, so the stretch of a heavy atom's bond to one of its light atoms can be several times too low. The layer's copies are spectators, and whatever the equation names is added to them. Every structure has that same count, which stay whole on the slab but are arranged anew, and its energy is taken against the layer alone, as its own search arranged it, which needn't be the lowest way. What is added can squeeze the spectators into the rest of a small cell, which can cost more than on a wide face at this coverage. Only a metal atom that is added, bare or in a complex, may bond to spectators, and not if one of its ligands is their like. Any other bond to one counts as another species, and so as another step. Whether such a layer would form, or last at a process's temperature, isn't tested here. Each reactant and product is at its lowest found, in a cell of its own with the whole layer. But Ni(dmap)2* was sought by landing the free molecule, so a lower form may lie behind a barrier. A path may pass through such a form, and the values still count from the given one.", "the_layer_alone_in_rev-vdW-DF2": {"copies_by_their_bonds": {"I to 1 Si": 4, "I to 1 Ni and 1 Si": 2}}, "search": "The learned potential PET-MAD began 18 scans and 40 guesses with the bonds half made, tried tops in 64 further arrangements of the spectators, and refined the lowest. A further search put DFT's top on the clean face among the spectators. Another search began from a low pose of Ni(dmap)2* that DFT had relaxed. DFT tried only the lowest few paths, and a lower one may exist. Moves between sites, of the spectators too, are taken to be faster than the step.", "known_errors": ["Against 15 barriers of small molecules on Ru, Rh, Ir and NiAl, derived from measurements (three are those of functionals that match molecular beams, one of them RPBE), the mean absolute error was 0.41 eV (46% of the mean size) in rev-vdW-DF2, 0.50 (55%) in r²SCAN+rVV10, 0.35 (39%) in optB88-vdW and 0.16 (18%) in RPBE. On average rev-vdW-DF2 put the 7 from the gas 0.56 eV (77%) too low, the 5 splittings on the surface 0.29 eV (31%) too low and the 3 recombinations 0.28 eV (22%) too high. In rev-vdW-DF2, 29 differences between them of over 0.2 eV (0.87 on average) were 58% off, and 86% had the right sign. So rev-vdW-DF2 missed our pass mark (0.2 eV and 25%, with differences under 50% off and 85% right in sign). RPBE met it. Trends between faces are barely tested. No measured case had a halogen, a precursor or a large ligand, or was on Mo or a silicide.", "In all 26 whole reactions that were checked against tabulated enthalpies (of metal halides, carbonyls and RuO₄), all four methods put the way from the gaseous precursor to the film too far uphill, by a mean 1.6 to 1.9 eV a molecule (47% to 57% of the mean size). Their spread doesn't show this error, and how it's shared among the steps is unknown.", "That check is of clean faces. Among spectators only two values were checked, water's binding among O on Ru and CO's barrier to burning among O on Rh (with 0.44 of a layer, against the measured 0.5), and the mean absolute error was 0.18 eV (20% of the mean size) in rev-vdW-DF2, 0.33 (37%) in r²SCAN+rVV10, 0.18 (21%) in optB88-vdW and 0.27 (30%) in RPBE. These are too few for a pass.", "A lower arrangement may exist. A fragment that is no step's reactant has seldom had such a start.", "Of 161 random states and tops on covered faces, a search twice as long from another seed found one lower by over 0.1 eV for 29 (18%), by 1.12 eV at most, and only a higher one for 25. It found one for 1 of the 2 that had none.", "In 14 random cases with no spin in the narrower cells, VASP's r²SCAN+rVV10 gave the saddles' heights over their two ends within 0.008 eV of this program's on average (1.0% of their mean size), and 0.04 eV at worst."], "outcome": "The top is a saddle that was converged on DFT's forces, with a negative curvature along its mode. DFT relaxations from its two sides gave the structures before and after it. Those could stop at 0.05 eV/Å, so either may be a shelf and no true minimum.", "top_above_the_reactants_eV": {"covered": {"rev-vdW-DF2": 2.2, "r²SCAN+rVV10": 2.19, "optB88-vdW": 2.23, "RPBE": 2.29, "range": "0.10 eV, 4% of their mean size (0.04 eV without RPBE)"}, "clean": {"rev-vdW-DF2": 2.13, "r²SCAN+rVV10": 2.24, "optB88-vdW": 2.23, "RPBE": 2.57}}, "top_above_the_free_molecule_eV": {"covered": {"rev-vdW-DF2": -1.67, "r²SCAN+rVV10": -1.97, "optB88-vdW": -1.87, "RPBE": 1.25, "range": "3.22 eV, 191% of their mean size (0.30 eV without RPBE)", "signs": "differ, but only by RPBE's"}, "clean": {"rev-vdW-DF2": -2.58, "r²SCAN+rVV10": -2.83, "optB88-vdW": -2.64, "RPBE": -0.16}}, "rise_of_the_top_from_the_clean_face_eV": {"rev-vdW-DF2": 0.91, "r²SCAN+rVV10": 0.86, "optB88-vdW": 0.76, "RPBE": 1.41, "range": "0.65 eV, 66% of their mean size (0.15 eV without RPBE)", "signs": "agree"}, "rates": {"about": "By transition-state theory, at kT/h over the highest in free energy of the top and the two sides, with no tunnelling, diffusion or count of equivalent paths. Where two fragments meet, a constant is per site, and is to be multiplied by both coverages. The adsorbate's atoms vibrate harmonically on a rigid slab, with imaginary modes and those under 50 cm⁻¹ raised to that, which understates the entropy of what is loosely bound. They leave out the layer's own vibrations and the entropy of its arrangements. The products apart have no energy here, so no rise to them is counted.", "°C": [200, 300, 400], "forward": {"rev-vdW-DF2_zero_point_change_to_the_top_eV": -0.24, "rev-vdW-DF2_prefactor_over_the_top_at_300_°C_per_s": "4.2e+13", "log10_rate_constant_per_s": {"rev-vdW-DF2": [-7.4, -3.6, -1.0], "r²SCAN+rVV10": [-7.3, -3.5, -0.9], "optB88-vdW": [-7.7, -3.9, -1.2], "RPBE": [-8.3, -4.4, -1.6], "range": [1.0, 0.9, 0.7], "range_without_RPBE": [0.4, 0.4, 0.3]}}, "from_the_gas": {"about": "Of an ideal gas that is trapped at every collision, and then either leaves or takes this step, on 15 sites a nm². It assumes a free way to where the path begins, which may be a ready hole in the layer, so the real chance may be orders of magnitude lower.", "collisions_per_site_and_s_at_10_Pa": [5000.0, 4500.0, 4200.0], "log10_chance_per_collision_if_the_way_in_is_free": {"rev-vdW-DF2": [0.0, 0.0, 0.0], "r²SCAN+rVV10": [0.0, 0.0, 0.0], "optB88-vdW": [0.0, 0.0, 0.0], "RPBE": [-16.0, -13.9, -12.3], "range": [16.0, 13.9, 12.3], "range_without_RPBE": [0.0, 0.0, 0.0]}}}, "in_rev-vdW-DF2": {"apart": {"Ni(dmap)2*": "Ni to 2 Ni and 3 Si; O to 1 Si (×2)"}, "along_the_path": {"before": {"eV_against_the_top_on_the_structures_mesh": -2.19, "parting_C28–H30_Å": 1.1, "bonded": "Ni to 2 Ni and 3 Si; O to 1 Si (×2)"}, "top": {"eV_against_the_top_on_the_structures_mesh": 0.0, "parting_C28–H30_Å": 2.2, "bonded": "Ni to 2 Ni and 3 Si; O to 1 Si (×2); H to 1 Si"}, "after": {"eV_against_the_top_on_the_structures_mesh": -0.1, "parting_C28–H30_Å": 2.63, "bonded": "Ni to 2 Ni and 3 Si; O to 1 Si (×2); H to 1 Ni and 1 Si"}}, "at_the_top": {"bonds_to_the_slab_Å": {"Ni1–Si(s)": [2.16, 2.22, 2.54], "Ni1–Ni(s)": [2.69, 2.71], "O8–Si(s)": [1.7], "O27–Si(s)": [1.66], "H30–Si(s)": [1.58]}, "own_bonds_Å": {"C2–C6": 1.51, "Ni1–O8": 2.2, "C6–O8": 1.47, "C6–C9": 1.54, "C9–N12": 1.46, "N12–C13": 1.46, "N12–C17": 1.46, "C21–C25": 1.53, "C25–O27": 1.44, "C25–C28": 1.5, "Ni1–N31": 2.16, "C28–N31": 1.4, "N31–C32": 1.49, "N31–C36": 1.49}, "bader_charge_e": -2.02, "bader_charges_e": {"Ni1": -0.07, "C2": 0.02, "C6": 0.42, "O8": -1.33, "C9": 0.33, "N12": -0.95, "C13": 0.34, "C17": 0.34, "C21": 0.03, "C25": 0.5, "O27": -1.33, "C28": 0.31, "N31": -1.01, "C32": 0.27, "C36": 0.28}, "work_function_eV": {"the_layer_alone": 4.93, "with_it": 4.02}, "moment_of_the_cell_μB": 0.22, "wavenumbers_cm-1": "541i 44 60 64 75 86 90 104 110 127 130 137 157 164 171 185 190 201 209 215 237 254 271 285 288 300 302 328 338 344 375 386 422 430 452 463 473 497 597 619 627 645 821 837 853 872 888 903 941 978 991 1008 1026 1038 1039 1059 1074 1080 1090 1104 1104 1127 1144 1149 1177 1242 1247 1262 1264 1283 1299 1317 1341 1346 1360 1368 1384 1390 1410 1412 1417 1419 1420 1421 1428 1429 1431 1433 1441 1446 1449 1453 1456 1502 2761 2801 2815 2840 2899 2921 2926 2936 2944 2967 2970 2976 2999 3012 3015 3015 3018 3024 3030 3036 3052 3076 3081", "to_the_nearest_spectators_Å": ["H29–I(l) 3.03", "H38–I(l) 3.39", "H22–I(l) 3.40"], "structure_Å": "Ni1 0.00 0.00 0.97; C2 2.73 2.18 2.94; H3 3.42 2.60 3.67; H4 2.79 2.79 2.02; H5 1.70 2.27 3.34; C6 3.05 0.73 2.64; H7 4.05 0.63 2.17; O8 2.08 0.24 1.66; C9 3.02 -0.21 3.86; H10 2.37 0.22 4.66; H11 2.56 -1.16 3.53; N12 4.34 -0.55 4.39; C13 4.25 -1.68 5.31; H14 3.81 -2.54 4.79; H15 3.62 -1.45 6.20; H16 5.25 -1.95 5.65; C17 4.99 0.58 5.04; H18 4.40 0.98 5.90; H19 5.14 1.40 4.32; H20 5.98 0.28 5.41; C21 -2.87 -2.81 3.80; H22 -2.90 -3.91 3.70; H23 -2.10 -2.55 4.53; H24 -3.85 -2.46 4.16; C25 -2.58 -2.21 2.42; H26 -1.62 -2.61 2.04; O27 -3.65 -2.66 1.57; C28 -2.56 -0.71 2.40; H29 -3.51 -0.17 2.38; H30 -3.10 -0.46 0.28; N31 -1.40 0.04 2.62; C32 -0.50 -0.49 3.69; H33 -1.02 -0.43 4.66; H34 -0.21 -1.52 3.48; H35 0.40 0.14 3.71; C36 -1.71 1.47 2.90; H37 -0.78 2.04 2.95; H38 -2.33 1.87 2.09; H39 -2.26 1.54 3.85; Ni(s) 0.67 0.14 -1.63; Si(s) -0.49 1.73 -0.33; Si(s) -0.92 -1.22 -0.56; Ni(s) 1.09 -2.16 -0.25; Si(s) 2.35 -0.14 0.02; Si(s) -3.54 -3.23 0.01; Si(s) -3.67 0.67 -0.66; I(l) -5.51 2.10 2.26; I(l) -2.78 5.21 2.47; I(l) -4.66 -6.34 2.09"}}, "doubts": ["The barrier to getting through the layer from the gas has no estimate here, and may be what limits this step."], "notes_on_the_results": {"doubts": ["In rev-vdW-DF2 1 of 6 starts of Ni(dmap)2* on the clean face didn't stay as they were. The lowest of those became Ni(dmap)* + dmap*, 0.53 eV above the given state, which may be short-lived."]}, "run_times": ["a search for a fragment's layers with the learned potential PET-MAD (136 atoms): 3,030 s on 16 vCPUs (AMD EPYC).", "anneals by molecular dynamics, and relaxations with a learned potential, and not DFT (126 atoms): 107 s on one shared H100.", "relaxations with a learned potential, and not DFT (126 atoms): 1 s on one shared H100.", "rev-vdW-DF2 relaxation of a slab in our DFT code, 4 runs (126 atoms): 106 to 313 s each on 16 vCPUs (AMD EPYC, Intel Xeon).", "rev-vdW-DF2 single point on a slab in our DFT code, with a search for lower electronic states, 3 runs (126 atoms): 160 to 1,051 s each on 16 vCPUs (AMD EPYC, Intel Xeon).", "a search for a fragment's poses with the learned potential PET-MAD (159 atoms): 4,550 s on 16 vCPUs (Intel Xeon).", "a search for a step's saddles with the learned potential PET-MAD, 4 runs (159 to 165 atoms): 1,258 to 7,899 s each on 16 vCPUs (AMD EPYC, AMD EPYC 9755, Intel Xeon).", "a search for a fragment's poses among spectators with the learned potential PET-MAD (165 atoms): 2,304 s on 16 vCPUs (Intel Xeon).", "rev-vdW-DF2 search for a saddle and its ends in our DFT code, with the learned potential PET-MAD choosing the steps, 3 runs (165 atoms): 1,244 to 4,299 s each on 16 vCPUs (AMD EPYC, AMD EPYC 9755, Intel Xeon).", "r²SCAN+rVV10 single point on a slab in our DFT code, with a search for lower electronic states (126 atoms): 626 s on 16 vCPUs (Intel Xeon).", "optB88-vdW single point on a slab in our DFT code, with a search for lower electronic states (126 atoms): 107 s on 16 vCPUs (AMD EPYC).", "RPBE single point on a slab in our DFT code, with a search for lower electronic states (126 atoms): 102 s on 16 vCPUs (Intel Xeon).", "rev-vdW-DF2 single point on a slab in our DFT code, with a search for lower electronic states (165 atoms): 945 s on 32 vCPUs (AMD EPYC 9755).", "r²SCAN+rVV10 single point on a slab in our DFT code, with a search for lower electronic states (165 atoms): 796 s on 32 vCPUs (AMD EPYC 9755).", "optB88-vdW single point on a slab in our DFT code, with a search for lower electronic states (165 atoms): 710 s on 32 vCPUs (AMD EPYC 9755).", "RPBE single point on a slab in our DFT code, with a search for lower electronic states (165 atoms): 734 s on 32 vCPUs (AMD EPYC 9755).", "rev-vdW-DF2 force constants of an adsorbate by finite differences in our DFT code, 7 runs (165 atoms): 2,734 to 5,552 s each on 16 vCPUs (AMD EPYC 9755, Intel Xeon 6975P-C)."]}